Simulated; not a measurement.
{"formula": "C14H6K2O18Tb2", "space_group": "P-1", "property": "doping limits", "method": {"name": "r²SCAN+rVV10 supercells of the charged native defects, at one k-point, corrected for their size, and set against HSE06's band edges", "program": "VASP 6.6.1, with our DFT code for the band edges and the permittivity, and pydefect 0.10.1 for the correction", "known_error": "Where two crystals' limits differed by 0.75 eV or more, the one with the lower value had reached the higher measured carrier density in 26 of 26 p-type pairs, mostly against three oxides, and 36 of 47 n-type ones, and in wide gaps the limits can be too hopeful by 0.7 eV or more."}, "notes": ["A limit is the Fermi level at which the first of these native defects costs nothing, and says nothing of whether a dopant dissolves or is shallow.", "The remaining notes are on the crystal's structure and ground state.", "Tb is calculated as trivalent, with its 4f electrons held in the core, so their moment and levels are left out. Its PAW file is pslibrary's, regenerated with an added f projector that was set by agreement with VASP.", "Tb's filled 4f level can really lie above the anions' bands, and narrow the gap greatly.", "The gap in r²SCAN+rVV10 is usually too narrow, unless a real 4f level lies inside it."], "structure": {"cell": {"a": 6.619, "b": 7.488, "c": 10.797, "alpha": 100.44, "beta": 103.08, "gamma": 106.99}, "sites": [["K", "2i", 0.1317, 0.3765, 0.3966], ["Tb", "2i", 0.1313, 0.8463, 0.2467], ["H", "2i", 0.1344, 0.1754, 0.1102], ["H", "2i", 0.363, 0.2307, 0.2249], ["H", "2i", 0.4399, 0.7848, 0.9357], ["C", "2i", 0.0315, 0.4375, 0.045], ["C", "2i", 0.2964, 0.4799, 0.7259], ["C", "2i", 0.3682, 0.1316, 0.8067], ["C", "2i", 0.4004, 0.4858, 0.8671], ["C", "2i", 0.4346, 0.3246, 0.9042], ["C", "2i", 0.466, 0.6594, 0.964], ["C", "2i", 0.484, 0.0995, 0.5085], ["O", "2i", 0.0078, 0.2667, 0.9883], ["O", "2i", 0.1009, 0.5146, 0.1662], ["O", "2i", 0.1116, 0.3472, 0.6625], ["O", "2i", 0.1649, 0.0363, 0.7561], ["O", "2i", 0.2089, 0.1383, 0.1853], ["O", "2i", 0.3065, 0.1017, 0.4378], ["O", "2i", 0.3635, 0.759, 0.4089], ["O", "2i", 0.392, 0.6088, 0.6789], ["O", "2i", 0.4797, 0.9259, 0.2138]], "relaxed_in": "r²SCAN+rVV10", "starting_structure": "a measured one from the Crystallography Open Database"}, "values": {"host_band_gap_eV": 4.53, "p_type_limit_above_valence_band_eV": null, "n_type_limit_below_conduction_band_eV": null, "growth_for_these_limits": "the one that needs the least gas", "are_only_lower_bounds": true}, "ground_state": {"method": "r²SCAN+rVV10", "program": "our DFT code", "energy_above_hull_meV_per_atom": 98, "magnetic_order_without_4f_moments": "none"}, "notes_on_the_results": {"notes": ["The limits are from vacancies of K, Tb, H, C and O; the vacancies of whole H₂O, C₁₀H₂O₈ and C₂O₄ groups; interstitial K, Tb, H, C and O; the antisites K on H, K on C, K on O, Tb on K, Tb on H, Tb on C, Tb on O, H on K, H on Tb, H on C, H on O, C on K, C on Tb, C on H, C on O, O on K, O on Tb, O on H, O on C and K on Tb. Of the sites of C and O, only three each were calculated. Net charges are in brackets, with any spin. The elements' usual charges are no guide here, so each is taken with its electrons paired at growing charges of both signs, up to one that is too great for it, and beyond 4 only as far as its ions' full charges lead. One that involves only K or Tb keeps its usual charge, though. Unpaired electrons are tried where one of those states has a level for them. A listed state needn't be the defect's stable one anywhere in the gap, and at a high charge may include carriers that the host traps beside it. A defect that rebuilds its bonds in a way that wasn't calculated may cost less, which would make a limit too hopeful. No group was calculated as an interstitial. The supercell has 126 atoms, and its images lie 11.3 Å apart. There, at one mean-value k-point, away from Γ, VASP relaxed 438 defect structures with PBEsol, and then, with r²SCAN+rVV10, each defect's best at each charge that it held. A relaxation stops, often at its first step in the second functional, once it is predicted to gain under 4 meV more in the first or 8 meV in the second, and that gain is counted. One that runs out of steps may have up to 50 meV left. The size correction (after Kumagai and Oba) uses a static permittivity of 4.5 to 9.1 by axis.", "Aligned by the mean electrostatic potential, HSE06's valence-band top lies 0.59 eV below r²SCAN+rVV10's, and its conduction-band bottom 0.48 eV above r²SCAN+rVV10's, whose gap is 3.46 eV with the supercell's settings. The 4f electrons of Tb are held in the core, so any band edge, level or trapping that they would bring is left out. HSE06 can make a gap this wide too narrow, and both limits too hopeful. In our tests the limits were up to 0.7 eV too hopeful in main-group oxides and nitrides, and the gaps fell shortest in salts, while those of titanates and a tantalate were about right. The chemical potentials are bounded by the crystal's competing phases, calculated in our DFT code with r²SCAN+rVV10 at 0 K, and by H₂ and O₂ at 1000 K and 1 bar, with free energies from CODATA and the NIST-JANAF tables. Any lower form of its own formula is ignored. These energies put the crystal 98 meV per atom above its competing phases of other formulas, so it is taken as level with them, which narrows the chemical potentials' range or fixes them. No growth is in equilibrium with so unstable a crystal. Its own atoms' chemical potentials are on average 0.10 eV higher than those that are used, and one element's may be many times that, which could shift a limit either way.", "p-type limit: not settled, since a calculation gave no energy for the C vacancy (4+), the O vacancy (4+), H on K (2+), H on Tb (2+), H on Tb (4+), H on O (3+), C on K (3+), C on O (4+), O on K (3+) and O on Tb (3+), which might pin first. The structures that did settle put it at 1.83 eV or more, counted from the valence-band top into the gap. With the Fermi level at that value, interstitial H (+) costs nothing. This is with chemical potentials, counted from the elements at 0 K, of −3.19 eV for K, −8.07 eV for Tb, −0.56 eV for H, 0.00 eV for C and −2.08 eV for O, in equilibrium with elemental C, solid CO₂ from the Materials Project, solid H₂O from the Materials Project, solid KHCO₃ from the Materials Project and solid KTb(CO₃)₂ (structure by analogy). By these energies the crystal can't form from H₂ and O₂ at 1000 K and 1 bar (−0.71 eV for H and −1.10 eV for O), so the growth that needs the least of those gases is taken, whether or not it is the best. For p-type doping it is usually the worst.", "In that growth, with the Fermi level at the valence-band top, the formation energies, in the order in which the donors would pin it, are −1.83 eV for interstitial H (+), −1.36 eV for interstitial K (+), −5.37 eV for the C₁₀H₂O₈ vacancy (4+), −2.39 eV for the O vacancy (2+), −2.24 eV for Tb on K (2+), −1.62 eV for the C₂O₄ vacancy (2+), −0.80 eV for H on O (+), −2.80 eV for H on K (4+), −2.02 eV for interstitial Tb (3+), −1.13 eV for Tb on H (2+), −1.33 eV for C on H (3+), −0.59 eV for interstitial C (2+), −0.28 eV for H on K (3+, spin 1/2), 0.06 eV for the O vacancy (+, spin 1/2), 0.33 eV for C on H (2+, spin 1/2), 0.84 eV for Tb on O (3+), 0.78 eV for Tb on C (2+, spin 1/2), 0.88 eV for C on O (2+), 0.50 eV for Tb on K (+, spin 1/2), 0.99 eV for K on H (2+), 1.64 eV for K on C (3+), 0.56 eV for K on C (+), 1.20 eV for K on C (2+, spin 1/2), 1.31 eV for the C vacancy (2+), 0.66 eV for interstitial C (+, spin 1/2), 0.88 eV for K on H (+, spin 1/2), 0.93 eV for H on C (+), 1.00 eV for K on O (+), 2.73 eV for Tb on O (2+, spin 1/2), 1.57 eV for the H vacancy (+), 1.66 eV for the C vacancy (+, spin 1/2), 3.33 eV for C on K (2+, spin 1/2), 1.81 eV for Tb on C (+), 1.84 eV for Tb on H (+, spin 1/2), 2.07 eV for C on O (+, spin 1/2), 2.11 eV for C on H (+), 5.09 eV for O on C (2+), 6.61 eV for O on Tb (2+, spin 1/2), 3.52 eV for C on K (+), 4.08 eV for O on H (+), 4.89 eV for O on C (+, spin 1/2), 5.63 eV for O on K (+), 6.05 eV for Tb on O (+) and 6.37 eV for O on Tb (+). Where a defect costs more at a greater charge, by these energies it never takes that charge with the Fermi level in the gap. For the C₁₀H₂O₈ vacancy (2+), K on O (3+), a lower form of Tb on C (+), Tb on C (3+), a lower form of Tb on O (+), a lower form of Tb on O (3+), C on Tb (+), C on Tb (3+), a lower form of C on H (+) and a lower form of C on O (2+) there is only a rough estimate from PBEsol, by which each would pin the Fermi level later. Interstitial H (+) has 1 O at 1.07 Å.", "n-type limit: not settled, since a calculation gave no energy for the C₁₀H₂O₈ vacancy (2−), the C₁₀H₂O₈ vacancy (4−), interstitial C (2−), interstitial O (2−), interstitial O (4−), Tb on C (3−), H on K (4−), C on Tb (3−), O on K (3−), O on Tb (−) and O on Tb (3−), which might pin first. The structures that did settle put it at 1.16 eV or more, counted from the conduction-band bottom into the gap. With the Fermi level at that value, H on C (−) costs nothing. This is in the same growth.", "In that growth, with the Fermi level at the conduction-band bottom, the formation energies, in the order in which the acceptors would pin it, are −1.16 eV for H on C (−), −0.92 eV for the K vacancy (−), −0.79 eV for O on H (−), −0.68 eV for K on Tb (2−), −0.36 eV for the C vacancy (2−), −0.09 eV for the H vacancy (−), 0.13 eV for H on Tb (2−), 0.50 eV for interstitial H (−), 1.17 eV for the C vacancy (−, spin 1/2), 1.76 eV for H on O (−), 1.78 eV for K on Tb (−, spin 1/2), 3.57 eV for H on K (2−), 1.81 eV for H on K (−, spin 1/2), 4.14 eV for C on O (2−), 9.40 eV for Tb on H (4−), 5.46 eV for C on Tb (2−, spin 1/2), 3.01 eV for O on K (−), 6.23 eV for Tb on H (2−), 3.33 eV for C on H (−), 3.37 eV for K on C (−), 3.89 eV for C on O (−, spin 1/2), 5.01 eV for C on Tb (−), 5.31 eV for Tb on H (−, spin 1/2) and 10.02 eV for Tb on O (−). Where a defect costs more at a greater charge, by these energies it never takes that charge with the Fermi level in the gap. For the Tb vacancy (3−), a lower form of K on C (−), Tb on C (−), a lower form of H on Tb (2−), C on K (−) and a lower form of C on H (−) there is only a rough estimate from PBEsol, by which each would pin the Fermi level later. H on C (−) has 1 O at 1.00 Å, where C had 2 O at 1.25 Å (of which 1 O is now 1.62 Å away), and lies 0.8 Å off the site, and one O atom has moved 0.9 Å off its site.", "The H vacancy (3+), the H vacancy (2+), the H₂O vacancy (2+), the H₂O vacancy (+), the C₂O₄ vacancy (4+), the C₂O₄ vacancy (3+), interstitial H (3+), interstitial H (2+), interstitial C (4+), interstitial C (3+), interstitial O (2+), interstitial O (+), K on H (4+), K on O (2+), Tb on H (4+), Tb on H (3+), H on C (3+), H on C (2+), O on H (3+), O on C (4+) and O on C (3+) are left out, since each doesn't hold that charge here, and takes electrons from the valence band or from distant atoms. The H vacancy (3−), the H vacancy (2−), the C vacancy (4−), the C vacancy (3−), the O vacancy (2−), the O vacancy (−), the H₂O vacancy (2−), the H₂O vacancy (−), the C₁₀H₂O₈ vacancy (6−), the C₂O₄ vacancy (2−), the C₂O₄ vacancy (−), interstitial H (3−), interstitial H (2−), interstitial C (4−), K on H (2−), K on H (−), K on C (3−), K on C (2−), K on O (−), Tb on H (3−), Tb on O (3−), Tb on O (2−), H on Tb (4−), H on C (3−), H on C (2−), H on O (3−), H on O (2−), C on K (3−), C on K (2−), C on H (3−), C on H (2−), C on O (4−), C on O (3−), O on Tb (5−), O on H (3−), O on H (2−), O on C (2−) and O on C (−) are left out, since each doesn't hold that charge here, and gives electrons to the conduction band or to distant atoms. Interstitial Tb (2+), K on H (3+), Tb on O (5+), Tb on O (4+), C on O (6+), O on H (2+), interstitial C (3−), H on Tb (−), H on Tb (3−) and O on Tb (4−) are left out, since each gave no energy, so a limit may in truth lie deeper in the gap. Whether a defect holds a charge was tested only in PBEsol or r²SCAN, so a state that is left out might be held with the Fermi level between r²SCAN's band edge and HSE06's. One of the runs for each of the H vacancy (3+), the C vacancy (2+), the C₂O₄ vacancy (4+), interstitial H (3+), interstitial C (2+), interstitial C (4+), interstitial O (2+), K on H (2+), K on H (4+), K on C (3+), K on O (3+), Tb on H (4+), Tb on C (+), Tb on C (3+), Tb on O (2+, spin 1/2), H on K (4+), H on C (+), H on C (3+), C on K (+), C on Tb (+), C on Tb (3+), C on H (+), C on H (3+), C on H (2+, spin 1/2), C on O (2+), O on K (+), O on Tb (+), O on H (+), O on H (3+), O on C (2+), O on C (4+), the C vacancy (2−), the C vacancy (4−), the O vacancy (2−), the C₂O₄ vacancy (2−), interstitial H (−), interstitial H (3−), interstitial C (4−), K on H (2−), K on C (−), K on C (3−), K on O (−), Tb on H (4−), Tb on C (−), Tb on O (−), Tb on O (3−), H on C (−), H on C (3−), H on O (−), H on O (3−), C on K (−), C on K (3−), C on H (−), C on H (3−), C on O (2−), C on O (4−), O on Tb (5−), O on H (−), O on H (3−) and O on C (2−) gave no usable energy, so a cheaper form may have been missed. A hole or an electron in a wide orbital that is made of a band's own states is taken to move with that band's edge from r²SCAN to HSE06. The formation energies above include that change, which is 0.48 eV for H on K (3+, spin 1/2), 0.59 eV for O on Tb (2+, spin 1/2), 0.95 eV for Tb on H (2−), 2.86 eV for Tb on H (4−), 0.48 eV for Tb on H (−, spin 1/2), 0.95 eV for Tb on O (−), 0.95 eV for H on K (2−) and 0.48 eV for C on Tb (2−, spin 1/2)."]}, "run_times": {"this_property": ["Our DFT code, r²SCAN single point, 2 runs (42 atoms): 6 s (24 k-points) and 17 s (96 k-points) on 16 vCPUs (Intel Xeon).", "Our DFT code, r²SCAN single point with band energies, 3 runs (42 atoms): from 13 s (60 k-points, bands at 4 k-points) to 24 s (24 k-points, bands at 91 k-points) on 16 vCPUs (Intel Xeon), summing to 52 s.", "Our DFT code, HSE06 single point with band energies (42 atoms, 18 k-points, bands at 3 k-points): 8.4 min on 16 vCPUs (Intel Xeon).", "Our DFT code, r²SCAN DFPT Γ-point phonons, permittivity and Born charges with their ground state (42 atoms, 24 k-points, 128-point k-mesh for the field's response in a reduced basis): 55 min on 16 vCPUs (Intel Xeon).", "pydefect, finite-size charge corrections, 314 runs: 2 to 5 s each on 4 vCPUs, summing to 13 min.", "Our DFT code, r²SCAN DFPT permittivity and Born charges with their ground state (42 atoms, 24 k-points, 128-point k-mesh for the field's response in a reduced basis): 9.7 min on 16 vCPUs (Intel Xeon).", "Our DFT code, RPA@r²SCAN dielectric matrix at one q-point with its ground state (42 atoms, 2 k-points, 2,005 empty bands, 150 eV screening cutoff): 1.8 min on 16 vCPUs (Intel Xeon).", "Our DFT code, DD-RSH-CAM single point (42 atoms, 18 k-points): 6.4 min on 16 vCPUs (Intel Xeon).", "Our DFT code, DD-RSH-CAM's screened stand-in single point with band energies (42 atoms, 18 k-points, bands at 3 k-points): 8.5 min on 16 vCPUs (Intel Xeon).", "Its runs, timed or not, include those on the perfect crystal, and any on an element, but not those behind its hull of competing phases."]}}